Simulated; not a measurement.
{"formula": "SrSnF4", "space_group": "P4/nmm", "property": "surface energy and band edges", "of": {"face": "(1 0 2)", "termination": "F, with F at 0.17 Å and F at 0.52 Å beneath it as cut"}, "method": {"name": "r²SCAN+rVV10 on a slab, with HSE06 for the band edges that are marked so", "program": "dft", "known_error": "In our tests on ten faces, ionisation energies were on average 0.4 eV off in HSE06 and 0.8 in r²SCAN, and up to 1.1 and 1.7 too low (MgO), and seven faces' affinities 0.3 and 0.4 eV off on average, and up to 0.9 and 1.2; the surface energy is untested."}, "notes": ["The band edges are the crystal's own, and leave out the face's states in the gap.", "Layers, chains or molecules can stay where the learned potential left them, with forces under the limit, so the outer atoms' moves are unsure.", "The cut breaks 17.8 Sr–F (2.46 to 3.03 Å) and 3.6 Sn–F (2.23 Å) bonds per nm², for the two new faces together.", "The slab is bare and stoichiometric. A learned potential (PET-OMat) chose its cut and starting positions, from which r²SCAN+rVV10 relaxed it, with its middle held. A reconstruction may have been missed.", "The values leave out spin–orbit coupling.", "The remaining notes are on the crystal's structure and ground state.", "The gap of a halide in r²SCAN+rVV10 is typically 25 to 35% too narrow, by our tests."], "caution": "Some of these results are doubtful; see the notes after them.", "values": {"surface_energy_J_per_m2": null, "ionisation_energy_eV": 6.48, "electron_affinity_eV": 2.8, "ionisation_energy_hse06_eV": 6.86, "electron_affinity_hse06_eV": 2.58, "gap_at_face_eV": 3.24, "filled_surface_states_above_valence_top_eV": 0.44, "tensile_surface_stress_averaged_over_directions_N_per_m": 0.8, "outer_atoms_move_out_from_slab_middle_A": {"F": -0.24}}, "structure": {"origin_choice": 2, "cell": {"a": 4.232, "c": 10.268}, "sites": [["Sr", "2c", 0.25, 0.25, 0.1224], ["Sn", "2c", 0.25, 0.25, 0.628], ["F", "2a", 0.75, 0.25, 0], ["F", "2c", 0.25, 0.25, 0.8291], ["F", "4f", 0.75, 0.25, 0.303]], "relaxed_in": "r²SCAN+rVV10", "starting_structure": "a calculated one from the Materials Cloud three-dimensional crystals database, as copied in the data set Massive Atomic Diversity", "slab": {"atoms": 72, "thickness_A": 19.6, "surface_cell": {"a": 4.23, "b": 13.31, "gamma": 90.0}}}, "ground_state": {"method": "r²SCAN+rVV10", "program": "dft", "energy_above_hull_meV_per_atom": 15, "magnetic_order": "none"}, "notes_on_the_results": {"notes": ["Relaxed in a learned potential, the crystal would itself distort in this face's cell. That may have lowered the surface energy by up to 0.15 J/m², so it isn't given as a value. The slab's free planes may have distorted too, so its other values are less sure.", "The surface stress isn't converged with thickness: a thinner slab gives 0.2 N/m.", "The remaining notes are on the crystal's structure and ground state.", "Learned potentials relaxed some other structures of this formula and put them higher, and DFT didn't calculate them, so one may still be lower."]}, "run_times": {"this_property": ["The learned potential PET-OMat, first guess at the structure, which DFT may not use (12 atoms): 9 s on 4 vCPUs (AMD EPYC).", "The learned potential PET-OMat, screening and relaxations of candidate slabs, 2 runs (at most 128 atoms): 2.2 min (1 face) and 7.0 min (13 faces) on 16 vCPUs (AMD EPYC).", "r²SCAN+rVV10 relaxation in a fixed cell, 6 runs (cell with vacuum): from 8 s (24 atoms, 16 k-points, 4 steps) to 1.8 min (72 atoms, 8 k-points, 14 steps) on 16 vCPUs (AMD EPYC), summing to 4.8 min.", "r²SCAN+rVV10 single point, 6 runs: from 6 s (12 atoms, 75 k-points) to 26 s (36 atoms, 25 k-points, cell with vacuum) on 4 vCPUs (AMD EPYC), summing to 85 s.", "r²SCAN+rVV10 single point, 4 runs (10 k-points, cell with vacuum): from 21 s (48 atoms) to 45 s (72 atoms) on 16 vCPUs (AMD EPYC), summing to 2.3 min.", "r²SCAN+rVV10 single point with band energies, 3 runs (cell with vacuum): from 21 s (36 atoms, 25 k-points, bands at 23 k-points) to 1.7 min (72 atoms, 10 k-points, bands at 21 k-points) on 16 vCPUs (AMD EPYC), summing to 3.4 min.", "r²SCAN+rVV10 single point with band energies (12 atoms, 36 k-points, bands at 1 k-point): 7 s on 4 vCPUs (AMD EPYC).", "HSE06 single point with band energies (12 atoms, 36 k-points, bands at 1 k-point): 10 s on 16 vCPUs (AMD EPYC).", "HSE06 single point, 2 runs (cell with vacuum): 15 s (24 atoms, 9 k-points) and 50 s (48 atoms, 3 k-points) on 16 vCPUs (AMD EPYC).", "Together these used 5.7 vCPU-hours.", "These runs were for 3 cuts of its faces together."]}}